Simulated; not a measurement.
{"formula": "Co2AlB2", "space_group": "Cmmm", "property": "plasma frequency and Fermi velocity", "method": {"name": "r²SCAN", "program": "The DFT code and BoltzTraP2 26.3.1", "known_error": "In our tests on 28 metals, its plasma frequencies missed the measured ones by 13% in the median and were mostly too high, most of all in the magnets Fe and FeSn, at 1.7 and 2.6 times the measured."}, "notes": ["BoltzTraP2 interpolated the bands from 1700 irreducible k-points. The sums over the Fermi surface are at 300 K, without spin–orbit coupling. The plasma frequency is Drude's, unscreened. All electrons are taken to have one mean free path λ, which isn't calculated. Correlations that make electrons heavier are left out.", "These are the figures of the magnetic order that is given, and can change much with that order.", "The remaining notes are on the crystal's structure and ground state.", "r²SCAN puts the magnetic metals Cr, Fe and Co too low in energy beside many of their compounds, so one that has been made can seem unstable, most of all where that element is among its competing phases.", "r²SCAN can give a metal moments that are too large, or that the real one lacks, and can choose the wrong order."], "values": {"plasma_frequency_eV": 3.66, "rms_fermi_velocity_1e5_m_per_s": 3.55, "resistivity_times_mean_free_path_1e-16_ohm_m2": 13.7, "lowest_plasma_frequency_eV": 2.49, "highest_plasma_frequency_eV": 4.19, "resistivity_times_mean_free_path_along_best_axis_1e-16_ohm_m2": 10.6, "resistivity_times_mean_free_path_along_worst_axis_1e-16_ohm_m2": 28.6}, "structure": {"cell": {"a": 2.952, "b": 11.223, "c": 2.669}, "sites": [["Co", "4i", 0, 0.1459, 0], ["Al", "2c", 0.5, 0, 0.5], ["B", "4j", 0, 0.2932, 0.5]], "relaxed_in": "r²SCAN", "starting_structure": "a calculated one from the Open Quantum Materials Database"}, "ground_state": {"method": "r²SCAN", "program": "dft", "energy_above_hull_meV_per_atom": 69, "magnetic_order": "antiferromagnetic"}, "notes_on_the_results": {"notes": ["The plasma frequency is 4.19 eV along c, 4.07 along a and 2.49 along b, with a root mean square of 3.66. On their own k-mesh, these sums have 0.36 states per eV and atom at the Fermi level.", "The resistivity times λ is 10.6 × 10⁻¹⁶ Ω m² along c, 11.1 along a and 28.6 along b, with a harmonic mean of 13.7."]}, "run_times": {"this_property": ["r²SCAN single point with band energies, 6 runs (10 atoms, 972 k-points, spin-polarised): from 19 s (bands at 320 k-points) to 27 s (bands at 850 k-points) on 16 vCPUs (AMD EPYC), summing to 2.1 min.", "BoltzTraP2, band interpolation and Boltzmann transport, 3 runs (10 atoms, 10 bands): from 4 s (232 irreducible k-points) to 11 s (1,700 irreducible k-points) on 4 vCPUs (AMD EPYC), summing to 21 s.", "Together these used 36 vCPU-minutes."]}}